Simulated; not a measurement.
{"formula": "NaCd2MoF8", "space_group": "Cmmm", "property": "magnetic ground state among collinear orders", "method": {"name": "r²SCAN+U (U = 2.7 eV on Mo)", "program": "dft", "known_error": "On oxides and halides with a U in our tests, it told rightly whether a magnet has a net moment or is an antiferromagnet in 158 of 184, missed measured ordered moments by 0.3 μB on average, and gave an order to 10 of 11 that really have none. Its competing phases and elements may have used any of our builds. Put on one zero, their energies agreed within 0.13 meV per atom in nine of ten, but about one magnetic run in fifty ended in another state."}, "notes": ["The moments are spins alone, and a site's is that within a sphere whose radius is about 0.4 of its atom's shortest bond. That holds only a third to three quarters of a 4d or 5d ion's spin.", "A label such as F3 counts that element's sites, in the structure's order.", "The gap in r²SCAN+U may be too narrow, but a U on Mo or W can also open a gap in a crystal that is really a metal."], "caution": "Some of these results are doubtful; see the notes after them.", "values": {"magnetic_order": "ferromagnetic", "kind_of_order_is_decided_in_this_method": false, "net_moment_μB_per_formula_unit": 3.0, "magnetisation_T": 0.2, "site_moments_μB": {"Mo": 1.76, "F3": 0.03}, "list_of_orders": [{"order": "spins opposed in none of the Mo–Mo pairs at 5.03 Å and all at 6.97 Å", "energy_meV_per_magnetic_atom": 0.0}, {"order": "parallel spins", "energy_meV_per_magnetic_atom": 0}, {"order": "spins opposed in half of the Mo–Mo pairs at 5.03 Å and all at 6.97 Å", "energy_meV_per_magnetic_atom": 0.2}, {"order": "spins opposed in half of the Mo–Mo pairs at 5.03 Å and none at 6.97 Å", "energy_meV_per_magnetic_atom": 0.2}, {"order": "spins opposed in all of the Mo–Mo pairs at 5.03 Å and all at 6.97 Å", "energy_meV_per_magnetic_atom": 0.5}]}, "structure": {"cell": {"a": 7.086, "b": 7.143, "c": 6.967}, "sites": [["Na", "2a", 0, 0, 0], ["Cd", "4l", 0, 0.5, 0.2439], ["Mo", "2d", 0, 0, 0.5], ["F", "4g", 0.3062, 0, 0], ["F", "4h", 0.2954, 0, 0.5], ["F", "8n", 0, 0.1903, 0.2776]], "relaxed_in": "r²SCAN+U (U = 2.7 eV on Mo)", "starting_structure": "a calculated one from the Alexandria database"}, "ground_state": {"method": "r²SCAN+U", "program": "dft", "energy_above_hull_meV_per_atom": 28}, "notes_on_the_results": {"notes": ["By their coarse meshes of k-points, the list's energies can be several meV off.", "The lowest orders that were compared lie within 1 meV per magnetic atom of each other, so in this method the crystal would order only below about 10 K, if at all, unless other pairs of spins couple more strongly.", "The crystal's relaxation began in space group P2/m with 12 atoms in the primitive cell, and ended within 0.03 Å of the higher symmetry of space group Cmmm.", "The magnetic order is undecided, since the lowest states are too close to rank with confidence. One of them has opposed spins and no net moment, and the values are for another.", "This is the lowest state found from 11 collinear starts. The list's distances and energies, per Mo, are from rougher runs with fewer k-points, on the structure relaxed from parallel spins. With the two compared states relaxed and with the full k-points, the best other state lies within 0.1 meV per Mo of it. The gap depends on the order: in r²SCAN+U and on the same k-points, another state, with opposed spins and no net moment, has a gap that is 0.07 eV wider. In the rougher runs, an opposed order at +0.2 meV per Mo has a gap in r²SCAN+U that is 0.13 eV wider than parallel spins'. The list leaves out further states, from +0.5 up."]}}